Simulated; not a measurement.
{"formula": "Ce3N4", "space_group": "R-3m", "property": "spin–orbit splittings at the band edges", "method": {"name": "r²SCAN with spin–orbit coupling", "program": "dft", "known_error": "In our tests on 11 semiconductors with no atom heavier than tellurium, r²SCAN's split-off energies were typically 5% under the measured ones (in Carrier and Wei, arXiv:cond-mat/0403409), while its gaps are usually too narrow, and its spin splittings have had only one test against measurement (Sakano et al., arXiv:1205.3005)."}, "notes": ["The bands, and so the gap, were made self-consistent with spin–orbit coupling, with no atom moved.", "The crystal has an inversion, which with time reversal keeps every level twofold, so no band's spins are split.", "Coordinates of k are in the reciprocal axes of the conventional cell.", "The remaining notes are on the crystal's structure and ground state.", "The gap in r²SCAN is typically 20 to 30% too narrow, by our tests."], "structure": {"cell": {"a": 3.749, "c": 26.481}, "sites": [["Ce", "3a", 0, 0, 0], ["Ce", "6c", 0, 0, 0.2225], ["N", "6c", 0, 0, 0.1319], ["N", "6c", 0, 0, 0.3772]], "relaxed_in": "r²SCAN", "starting_structure": "a calculated one, made by putting other elements into a structure from the Materials Project or the Crystallography Open Database and relaxing it with the learned potential PET-OMat"}, "values": {"r²SCAN_gap_without_the_coupling_eV": 1.1, "r²SCAN_gap_with_the_coupling_eV": 1.04, "valence_top_at": "near k = (0.32, 0.34, 0.88)", "conduction_bottom_at": "near k = (0, 0, 1)", "valence_spin_splitting_meV": 0, "valence_spin_splitting_coefficient_α_eV_Å": 0, "conduction_spin_splitting_meV": 0, "conduction_spin_splitting_coefficient_α_eV_Å": 0}, "ground_state": {"method": "r²SCAN", "program": "dft", "energy_above_hull_meV_per_atom": 0, "magnetic_order": "none"}, "notes_on_the_results": {"notes": ["Without the coupling, neither edge is a threefold level that lies clear of the other bands, so no split-off energy is given."]}, "run_times": {"this_property": ["r²SCAN+SOC single point with band energies (7 atoms, 100 k-points, with a search for the band edges over many further k-points): 10 s on 16 vCPUs (AMD EPYC)."]}}